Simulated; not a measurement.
{"material": "Fd-3m Ge(100) on P4₂/ncm AuBr(001)", "family": "junctions of semiconductors and insulators", "design": {"substrate": "AuBr", "film": "Ge", "fit": 1}, "method": "One abrupt interface between two stoichiometric slabs in vacuum, at 0 K, with the film strained to the substrate. Indices are on the axes of each space group's standard setting. Each crystal was relaxed beforehand in r²SCAN+rVV10 in VASP. The learned potential PET-MAD ranked its faces and endings, and with D3 chose the arrangement, and but for magnetic metals and some other magnets set the film's thinning and inner displacements and each slab's far face, which DFT holds as they are. r²SCAN+rVV10 in our DFT code (PAW, 480 eV, dipole correction) relaxed up to 6 Å on each side of the interface, and the same atoms of each slab alone, for up to three pairs of endings. The values are those of the pair with the highest work of separation less the cost of its two cuts, which is the potential's less what the bare slabs gain in DFT. Band edges are those of the unstrained bulk crystals in HSE06, plus any spin–orbit shift from r²SCAN in VASP, lined up by the atoms' potentials in each slab's middle, and followed to the interface along any field there.", "check_against_measurements": {"summary": "The valence offsets were compared with published measurements on 103 pairs, whatever face was measured, and the conduction offsets on 40, many of them derived from measured gaps. They were 0.91 and 0.93 eV off (root mean square). Half of the valence offsets were within 0.38 eV, but 19 missed by over 1 eV, and the worst by 3.9 eV. Sorted afterwards, those with a face that is said to be made neutral by a partly filled plane, or with a warning of a field, did no better than predicting no change, and those with a gap of over 6 eV were about 1.2 eV off. The work and the dipole are unchecked. About a fifth of the library was added after this comparison: most of its magnets, ordered alloys and semimetals, every crystal of over 24 atoms, and those with Pr, Nd or a noble gas.", "properties": {"valence offset": {"bar": "missed, with a mean error in a change of 0.92 eV, against a bar of 0.35 and 1.76 for predicting no change", "least_change_taken_as_resolved": "0.95 eV"}, "conduction offset": {"bar": "missed, with a mean error in a change of 0.70 eV, against a bar of 0.35 and 1.42 for predicting no change", "least_change_taken_as_resolved": "0.95 eV"}}}, "known_limit": "Our DFT code often warns that a k-mesh, which is shifted off Γ, lacks the crystal's symmetry. For 107 bulk crystals with that warning, the HSE06 gaps were within 0.1 eV of VASP's. Its effect on the slabs is untested.", "warnings": ["Nothing tests how far the two crystals would react in time, or whether this interface could be grown. Other faces, endings or oxygen contents can give very different values."], "caution": "Some of these results are doubtful; see the notes after them.", "substrate": {"formula": "AuBr", "space_group": "P4_2/ncm", "lattice_lengths_A": [4.184, 4.184, 12.564], "face": "(001)", "cells_in_the_ending": 1, "outer_planes_before_relaxing": "Br, Au₂ at 2.0 Å", "on_the_relaxed_bare_face": "each element's outermost atom lies at a depth of 0.0 Å for Br and 2.0 Å for Au", "hse06_gap_eV": 2.5, "r2scan_rvv10_gap_without_spin_orbit_coupling_eV": 1.82, "spin_orbit_coupling_included": true, "bare_ionisation_energy_eV": 5.8, "bare_electron_affinity_eV": 3.3}, "film": {"formula": "Ge", "space_group": "Fd-3m", "lattice_lengths_A": [5.658, 5.658, 5.658], "face": "(100)", "cells_in_the_ending": 1, "outer_planes_before_relaxing": "Ge, Ge at 1.4 Å, Ge at 2.8 Å", "note": "The lattice lengths are the unstrained crystal's, and the bare levels the strained film's.", "hse06_gap_eV": 0.67, "r2scan_rvv10_gap_without_spin_orbit_coupling_eV": 0.44, "spin_orbit_coupling_included": true, "bare_ionisation_energy_eV": 4.51, "bare_electron_affinity_eV": 3.84}, "fit": "1 cell of Ge(100) on 1 of AuBr(001), with [01-1] along [100], in 17.5 Å² and 30 atoms; the film is strained by +4.6% and +4.6% in the plane and −4.1% along its normal", "values": {"valence_offset_eV": 1.77, "conduction_offset_eV": -0.07, "work_of_separation_J_per_m2": 0.34, "shortest_distance_across_A": 3.04, "interface_dipole_eV": 0.48, "alignment": "between types I and II, as the two conduction edges are nearly level"}, "standard_errors": {}, "definitions": {"valence_offset_eV": "The film's valence edge less the substrate's.", "conduction_offset_eV": "The film's conduction edge less the substrate's.", "work_of_separation_J_per_m2": "The energy to part the interface into two relaxed slabs, with the film still strained.", "shortest_distance_across_A": "The shortest distance between an atom of the substrate and one of the film.", "interface_dipole_eV": "How far joining raises the film's levels against the substrate's, from where a common vacuum level puts them."}, "search": ["the learned potential PET-MAD, with D3's dispersion, relaxed 32 placings, and has a work of separation of 0.34 J/m² for this one", "AuBr ends, before relaxing and in one cell of its face, in Br, Au₂ at 2.0 Å", "Ge ends, before relaxing and in one cell of its face, in Ge, Ge at 1.4 Å, Ge at 2.8 Å", "the far face of Ge, away from the interface, is capped with hydrogen, which the count of atoms includes"], "other_endings": [], "bonding": "shortest distance across 3.04 Å (Ge–Br, the film's atom first); contacts within 1.17 times their covalent radii and 0.7 Å of both atoms' shortest: none", "structure": {"cell_A": [[4.184, 0.0, 0.0], [0.0, 4.184, 0.0], [0.0, 0.0, 53.76]], "symbols": "Br Au Au Br Br Au Au Br Br Au Au Br Ge Ge Ge Ge Ge Ge Ge Ge Ge Ge Ge Ge Ge Ge Ge Ge H H", "substrate_atoms": 12, "positions_from_the_learned_potential_A": [[0.0, 2.09, 6.89], [1.05, 1.04, 8.88], [3.14, 3.13, 8.89], [2.09, 4.18, 10.87], [0.0, 2.09, 13.17], [3.14, 1.05, 15.16], [1.05, 3.14, 15.16], [2.09, 0.0, 17.14], [0.0, 2.08, 19.42], [1.12, 1.06, 21.4], [3.19, 3.16, 21.42], [2.3, 0.16, 23.45], [1.97, 1.54, 45.94], [4.06, 1.53, 44.61], [4.06, 3.62, 43.26], [1.97, 3.62, 41.89], [1.96, 1.53, 40.53], [4.06, 1.53, 39.17], [4.06, 3.62, 37.82], [1.96, 3.62, 36.46], [1.96, 1.53, 35.1], [4.06, 1.53, 33.75], [4.06, 3.62, 32.39], [1.96, 3.62, 31.03], [1.97, 1.53, 29.66], [4.06, 1.59, 28.29], [4.02, 3.7, 26.88], [1.93, 2.76, 25.79], [1.97, 0.33, 46.87], [1.96, 2.75, 46.86]], "relaxed_positions_A": [[0.0, 2.09, 6.89], [1.05, 1.04, 8.88], [3.14, 3.13, 8.89], [2.09, 4.18, 10.87], [0.0, 2.09, 13.17], [3.14, 1.05, 15.16], [1.05, 3.14, 15.16], [2.09, 0.0, 17.14], [0.05, 2.09, 19.42], [1.19, 1.13, 21.4], [3.27, 3.23, 21.41], [2.41, 0.26, 23.41], [1.9, 1.54, 45.98], [3.99, 1.54, 44.66], [3.99, 3.63, 43.3], [1.9, 3.62, 41.93], [1.89, 1.53, 40.57], [3.98, 1.53, 39.22], [3.98, 3.62, 37.86], [1.89, 3.62, 36.5], [1.89, 1.53, 35.15], [3.98, 1.53, 33.79], [3.98, 3.62, 32.43], [1.89, 3.62, 31.08], [1.9, 1.53, 29.7], [3.99, 1.52, 28.3], [3.94, 3.65, 26.87], [1.84, 2.68, 25.82], [1.9, 0.34, 46.91], [1.89, 2.75, 46.9]], "largest_force_eV_per_A": 0.033}, "notes_on_the_results": {"warnings": ["Alone, the slab of Ge has states deep in its gap, as a face that isn't fully reconstructed does. Its bare levels, the dipole and the work may therefore be far from a real surface's, and so may the line-up where the crystals hardly bond.", "The calculated cell of AuBr differs in shape from its measured one by over 5%, so the fit and the strains may not be the real crystal's."]}, "run_times": ["structure search with the learned potential PET-MAD and D3 (30 atoms): 75 s on 16 vCPUs (AMD EPYC).", "r²SCAN+rVV10 potentials and edges of a bulk crystal in our DFT code, 2 runs (2 to 8 atoms): 3 to 5 s each on 16 vCPUs (AMD EPYC).", "HSE06 band edges of a bulk crystal in our DFT code, 2 runs (2 to 8 atoms): 4 to 9 s each on 16 vCPUs (AMD EPYC).", "r²SCAN+rVV10 relaxation of a slab in our DFT code, 3 runs (12 to 30 atoms): 30 to 48 s each on 16 vCPUs (AMD EPYC, Intel Xeon).", "r²SCAN+rVV10 single point of a slab in our DFT code, 3 runs (12 to 30 atoms): 9 to 33 s each on 16 vCPUs (AMD EPYC)."]}